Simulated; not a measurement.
{"formula": "ScPdPtAu", "space_group": "I-4m2", "property": "optical response and colour of a metal", "method": {"name": "r²SCAN", "program": "dft", "known_error": "In our tests on 21 metals, its reflectance near 633 nm missed the measured one by 4 percentage points in the median, but by 19 to 28 in copper, TiN and AuAl₂, and in an earlier test by 38 in VN."}, "notes": ["The spectrum is that of independent particles, without local fields or spin–orbit coupling. The free electrons' damping isn't calculated, but taken as 0.1 eV. The transitions between bands are smeared by 0.1 eV, and their lifetimes, which would smooth peaks and dips, are left out.", "A reflectance is a flat surface's at normal incidence, and the colour is that of its mirror reflection in daylight. They and ε are means over polarisations. The film is free-standing and has that mean ε, and the sunlight is AM1.5G. The sphere is far smaller than the wavelength, and a value for a range is a mean over photon energy. The dip is the lowest clear local minimum from 390 to 750 nm, and its place is only rough.", "r²SCAN puts the filled d bands of Au too high, so any transitions from them begin too low, in a true metal by some tenths of an eV.", "The lowest plasmon is taken as the first energy at which ε₁ rises through zero with an ε₂ under 2, or under 5 if that zero is sharp. The strongest peak of energy loss can lie far higher. Over 8 eV ε₁ often grazes zero, so the plasmon can be many eV wide, and another zero could have counted. Its energy hasn't been tested against measurement."], "values": {"unscreened_plasma_energy_of_free_electrons_eV": 4.67, "least_unscreened_plasma_energy_over_polarisations_eV": 3.96, "polarisation_of_plasmon_and_onset": "along c", "lowest_plasmon_eV": 10.86, "interband_onset_eV": null, "reflectance_percent": {"450 nm": 47, "550 nm": 56, "633 nm": 59, "650 nm": 60}, "permittivity_at_633_nm": {"ε1": 1.0, "ε2": 28}, "dip_in_reflectance": {"wavelength_nm": 460, "reflectance_percent": 46}, "interband_ε2": {"0.5 eV": 3.3, "0.75 eV": 5.8, "1 eV": 14, "1.25 eV": 18, "1.5 eV": 26, "2 eV": 26, "3 eV": 20, "5 eV": 8.5}, "colour_CIELAB": {"L*": 79, "a*": 0, "b*": 8, "C*": 8}, "sunlight_absorbed_by_an_opaque_piece_percent": 46, "daylight_through_a_10_nm_film_percent": 20, "width_of_hyperbolic_range_eV": 0.0, "absorption_of_a_small_sphere_in_water_um2_per_um3": {"400 to 700 nm": 12, "700 to 1350 nm": 3.3}, "mean_interband_ε2_from_800_to_2500_nm": 14}, "structure": {"cell": {"a": 4.1, "c": 7.856}, "sites": [["Sc", "2a", 0, 0, 0], ["Pd", "2c", 0, 0.5, 0.25], ["Pt", "2d", 0, 0.5, 0.75], ["Au", "2b", 0, 0, 0.5]], "relaxed_in": "r²SCAN", "starting_structure": "a calculated one from the Alexandria database"}, "ground_state": {"method": "r²SCAN", "program": "dft", "energy_above_hull_meV_per_atom": 41, "magnetic_order": "none"}, "notes_on_the_results": {"notes": ["The free electrons' plasma energy is 4.67 eV (4.0 across c and 5.8 along c). The plasmon is given for light polarised along c, where the crystal conducts best. That polarisation's ε₁ first rises through zero at 0.98 eV, but with an ε₂ of 24 that is too damped to count as a plasmon. The lowest zero that is sharp, or has little loss, is the plasmon at 10.86 eV.", "Up to 8 eV, the mean ε₂ of the transitions between bands has local peaks of 34 at 1.8 eV, 20 at 3.0 eV and 19 at 4.3 eV. For light polarised along c, the ε₂ of the transitions between bands is already over 1 at 0.3 eV, the lowest energy that is looked at, so no onset is given. A clear window, in which it stays under 1 just above the plasmon, is looked for only where the plasmon lies under 5 eV.", "At 633 nm, by axis, ε is 3.4 + 31i across c and −3.7 + 20i along c.", "Between 0.5 and 5 eV, a small sphere of it in water absorbs with its most prominent peak at 4.00 eV, where its cross-section for each volume is 31 μm² per μm³ and ε is −0.67 + 13i for the polarisation that absorbs most. By 5 eV that cross-section has risen further, to 59. The sphere's plasmon needs ε₁ near −3.5 and a small ε₂.", "From 1.57 eV to 2.34 eV, ε₁ is negative for one polarisation and positive for another, and that is the widest of several such stretches. But to count as hyperbolic it has to be larger in size than ε₂ in both, and no such range is 0.05 eV wide. Within that stretch it comes nearest at 1.86 eV, where ε is 8.1 + 37i across c and −4.7 + 24i along c."]}, "run_times": {"this_property": ["r²SCAN single point with independent-particle optics (4 atoms, 864 k-points, 70 bands, k·p interpolation between the k-points): 47 s on 4 vCPUs (AMD EPYC)."]}}